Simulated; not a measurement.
{"material": "amorphous Al₂O₃ on InGaAs₂", "family": "amorphous insulators on silicon, germanium and other cubic channels", "design": {"channel": "InGaAs2", "host": "Al", "guest": null, "share": 0.4, "nitrogen": 0}, "what": "band alignment of amorphous Al₂O₃ and InGaAs₂(001), as the mean of 10 stacks", "method": "A stack is periodic, with two abrupt interfaces on InGaAs₂(001), and has no native oxide, interlayer or hydrogen. No fixed charge is added. Both of the channel's faces end in Ga and In. The insulator has just enough extra anions to take the electrons of the faces' cut bonds. The channel is an unstrained, ordered cell of eight atoms, and not a random alloy. The insulator was melted and quenched between the faces by the learned potential PET-MAD, with every mass set to 25 u, under restraints that keep the channel whole, its back bonds free of anions, the anions apart and the film unpolarised. Then r²SCAN relaxed it for up to about eight steps at one k-point, with the channel's inner planes held, and lined up the two sides by the potentials at their atoms. The insulator's edges are medians over 6 cells of the glass alone, which PET-MAD quenched and r²SCAN relaxed. They are from PBE0 with 1/ε∞ of exact exchange, in one snapshot of PET-MAD's zero-point and 300 K vibrations. The channel's edges are HSE06's at r²SCAN's lattice, with the valence edge raised as spin–orbit coupling raises r²SCAN's. The code is our DFT code, but for the channel's lattice and spin–orbit shift and the glass's ε∞, which are VASP's. VASP is version 6.6.1, in our patched build r9 for the channel, and our patched build r10 for the permittivity. Stacks and cells of the glass are tested by their structures, with limits of our own, and those that fail are left out of the means. A stack fails if no chain of bonds leads through its insulator, if it holds a molecule of N₂, or if it partly crystallised. A cell of the glass fails for either of the last two reasons, and also counts as partly crystallised if neighbouring cations' bond-order vectors q₆ overlap by over 0.5 on average. One with a bond between two anions is also run in r²SCAN on 2×2×2 k-points, and fails unless it has a gap of at least 0.5 eV there. Any that fail several tests are counted under only one. The method's own check against measurements was made without these tests. PET-MAD gives forces in two ways, as the gradient of its energy and by a quicker direct prediction, which needn't agree with it. The glass alone was quenched with the gradient. The stacks, and the glasses in the method's own check against measurements, were quenched with the direct forces. On average, the middles of the stacks' films are 91% as dense as the glass. The optical permittivity is from r²SCAN in VASP.", "check_against_measurements": {"summary": "This method failed its check, against internal photoemission from one group on 12 channels and photoemission from seven groups on silicon. Between channels, a change in the insulator's conduction edge over the channel's valence edge was 0.68 eV off (root mean square), where 0.5 was allowed and predicting no change gives 0.70. A change of insulator was 0.69 eV off for electrons, against 0.64, and 0.87 for holes, against 0.92. Without silica, both were about twice as far off as predicting no change. Against internal photoemission, the conduction edges of insulators other than silica lay 0.5 eV too low on silicon, on average, and 0.5 eV too high on germanium. Barriers for holes were 0.7 eV too high on average, and Al₂O₃'s and HfO₂'s on silicon 0.9 to 2.3 eV too high. Nine of the alloy channels weren't compared, SiGe among them. The channel's gap, which the barrier for electrons subtracts, is unchecked, as are the density, the permittivity and the bonds.", "properties": {}}, "caveats": ["The potential feels no long-range field, and it sets where the ions near the interface end up, and so the interface's dipole. Melting eight pairs again in r²SCAN moved their mean barriers by up to 0.7 eV, and the standard errors leave that out.", "A stack has a gap if r²SCAN gives it over 0.3 eV at its one k-point. The others are averaged in, and the mean is unsound if they are the majority.", "By our own rule, a cell is partly crystallised if its cations' strongest Bragg peak is over half a perfect crystal's. Glassy ones have 0.15 to 0.4 of it, and some lie between.", "The hybrid's gaps of these glasses can miss those of real films by about 2 eV either way. Silica's is 9.9 eV against a measured 8.9 (Afanas'ev and Stesmans, 2000)."], "against_photoemission": "In this design's mean, the insulator's conduction edge over the channel's valence edge is within 0.1 eV of one group's measured value, and the barrier for holes is 0.88 eV above what follows from that group's gap of the insulator.", "percent_of_stacks_with_a_gap": 100.0, "channel_gap_ev": 0.52, "values": {"electron_barrier_ev": 3.018, "hole_barrier_ev": 3.479, "insulator_gap_ev": 7.017, "density_g_cm3": 3.015, "optical_permittivity": 2.713}, "standard_errors_of_sampling": {"electron_barrier_ev": 0.085, "hole_barrier_ev": 0.115, "insulator_gap_ev": 0.082, "density_g_cm3": 0.067, "optical_permittivity": 0.039}, "standard_deviation_between_stacks_ev": 0.265, "with_the_glass_edges_from": {"r2scan": {"electron_barrier_ev": 2.223, "hole_barrier_ev": 1.58}, "hse06": {"electron_barrier_ev": 2.434, "hole_barrier_ev": 2.436}, "dielectric_dependent_pbe0_at_rest": {"electron_barrier_ev": 3.165, "hole_barrier_ev": 3.67}}, "tests_of_the_structures": {"stacks": {"calculated": 10, "passed": 10}, "cells_of_the_glass": {"calculated": 6, "passed": 6}}, "definitions": "The barrier for holes is the channel's valence edge less the insulator's, and that for electrons is the insulator's conduction edge less the channel's. By our own rule, the glass's valence edge passes over one filled level for every 20 anions, which in oxides usually puts it 0.2 to 0.7 eV under the highest, and with nitrogen can put it further. Its conduction edge passes over up to as many empty levels that are spread over fewer than ten atoms.", "run_times": ["r²SCAN and HSE06 on the channel's crystal in our DFT code (8 atoms): 279 s on 16 vCPUs (AMD EPYC).", "melt and quench of the insulator on the channel with PET-MAD, 10 runs (270 atoms): 968 to 1,851 s each on 16 vCPUs (AMD EPYC, Intel Xeon).", "r²SCAN relaxation of the stack in our DFT code, 10 runs (270 atoms): 199 to 437 s each on 16 vCPUs (AMD EPYC, Intel Xeon).", "melt, quench and vibrations of the glass with PET-MAD, on its energy's gradient, 6 runs (125 atoms): 4,815 to 4,886 s each on 4 vCPUs (AMD EPYC).", "r²SCAN relaxation of the glass in our DFT code, 6 runs (125 atoms): 53 to 286 s each on 16 vCPUs (AMD EPYC).", "levels of the glass in our DFT code, once with HSE06 and twice with dielectric-dependent PBE0, 6 runs (125 atoms): 140 to 307 s each on 16 vCPUs (AMD EPYC, Intel Xeon)."]}